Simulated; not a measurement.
{"formula": "C13H14BrNO3", "space_group": "C2", "property": "electric field gradients and quadrupole couplings", "method": {"name": "r²SCAN+rVV10", "program": "dft", "known_error": "In our tests on 74 crystals, 83 quadrupole couplings of various elements lay typically 10% from the measured ones, and within 25% four times in five, though small ones can be far off."}, "notes": ["The gradients are for atoms at rest. Vzz is the tensor's principal value of largest size. A coupling is the size of eQVzz/h, for the isotope's tabulated quadrupole moment Q (Stone, IAEA, INDC(NDS)-0833, 2021). A site's number counts its element's sites in the structure's order.", "Our tests had no ²H, and no ¹⁴N in a molecule. Where water or a CH₃, NH₃ or NH₄ group turns, a measured coupling is an average, and can be far smaller.", "The remaining notes are on the crystal's structure and ground state.", "In a crystal of molecules, the gap in r²SCAN+rVV10 was typically 35 to 45% narrower than by G₀W₀ in our tests."], "caution": "Some of these results are doubtful; see the notes after them.", "structure": {"cell": {"a": 20.498, "b": 5.743, "c": 11.565, "beta": 115.88}, "sites": [["C", "4c", 0.0344, 0, 0.3093], ["C", "4c", 0.0374, 0.1687, 0.2254], ["C", "4c", 0.0705, 0.7897, 0.322], ["C", "4c", 0.0777, 0.1281, 0.1568], ["C", "4c", 0.1103, 0.7485, 0.2527], ["C", "4c", 0.1095, 0.7742, 0.9579], ["C", "4c", 0.1149, 0.9185, 0.1706], ["C", "4c", 0.1566, 0.881, 0.092], ["C", "4c", 0.1855, 0.4782, 0.7247], ["C", "4c", 0.205, 0.5294, 0.062], ["C", "4c", 0.2137, 0.5952, 0.6384], ["C", "4c", 0.2158, 0.3953, 0.5535], ["C", "4c", 0.2168, 0.2328, 0.7416], ["H", "4c", 0.0036, 0.0317, 0.3637], ["H", "4c", 0.0085, 0.3316, 0.2138], ["H", "4c", 0.0531, 0.7518, 0.9395], ["H", "4c", 0.0677, 0.6575, 0.3866], ["H", "4c", 0.0806, 0.2603, 0.0919], ["H", "4c", 0.1127, 0.8756, 0.8809], ["H", "4c", 0.1397, 0.5864, 0.265], ["H", "4c", 0.1652, 0.3801, 0.4655], ["H", "4c", 0.1785, 0.0474, 0.079], ["H", "4c", 0.1809, 0.7426, 0.5853], ["H", "4c", 0.1816, 0.1009, 0.7524], ["H", "4c", 0.1963, 0.5674, 0.8136], ["H", "4c", 0.2316, 0.1604, 0.3022], ["H", "4c", 0.239, 0.9088, 0.4718], ["O", "4c", 0.14, 0.5477, 0.9588], ["O", "4c", 0.2245, 0.1861, 0.6279], ["O", "4c", 0.2456, 0.3672, 0.0744], ["N", "4c", 0.2149, 0.7093, 0.1442], ["Br", "4c", 0.0786, 0.4578, 0.6339]], "relaxed_in": "r²SCAN+rVV10", "starting_structure": "a measured one from the Crystallography Open Database"}, "values": {"sites": {"C1": {"Vzz_1e21_V_per_m2": 3.08, "asymmetry": 0.07}, "C2": {"Vzz_1e21_V_per_m2": 3.09, "asymmetry": 0.09}, "C3": {"Vzz_1e21_V_per_m2": 3.13, "asymmetry": 0.09}, "C4": {"Vzz_1e21_V_per_m2": 2.65, "asymmetry": 0.24}, "C5": {"Vzz_1e21_V_per_m2": 2.91, "asymmetry": 0.09}, "C6": {"Vzz_1e21_V_per_m2": 4.52, "asymmetry": 0.35}, "C7": {"Vzz_1e21_V_per_m2": 2.58, "asymmetry": 0.49}, "C8": {"Vzz_1e21_V_per_m2": 2.9, "asymmetry": 0.46}, "C9": {"Vzz_1e21_V_per_m2": 4.52, "asymmetry": 0.38}, "C10": {"Vzz_1e21_V_per_m2": -2.53, "asymmetry": 0.77}, "C11": {"Vzz_1e21_V_per_m2": 0.98, "asymmetry": 0.79}, "C12": {"Vzz_1e21_V_per_m2": 4.29, "asymmetry": 0.21}, "C13": {"Vzz_1e21_V_per_m2": -3.5, "asymmetry": 0.66}, "H1": {"Vzz_1e21_V_per_m2": 2.87, "asymmetry": 0.06, "isotope": "2H", "quadrupole_coupling_size_MHz": 0.199, "highest_NQR_line_MHz": 0.152}, "H2": {"Vzz_1e21_V_per_m2": 2.86, "asymmetry": 0.06, "isotope": "2H", "quadrupole_coupling_size_MHz": 0.197, "highest_NQR_line_MHz": 0.151}, "H3": {"Vzz_1e21_V_per_m2": 2.7, "asymmetry": 0.07, "isotope": "2H", "quadrupole_coupling_size_MHz": 0.187, "highest_NQR_line_MHz": 0.143}, "H4": {"Vzz_1e21_V_per_m2": 2.84, "asymmetry": 0.05, "isotope": "2H", "quadrupole_coupling_size_MHz": 0.196, "highest_NQR_line_MHz": 0.15}, "H5": {"Vzz_1e21_V_per_m2": 2.83, "asymmetry": 0.07, "isotope": "2H", "quadrupole_coupling_size_MHz": 0.196, "highest_NQR_line_MHz": 0.15}, "H6": {"Vzz_1e21_V_per_m2": 2.7, "asymmetry": 0.07, "isotope": "2H", "quadrupole_coupling_size_MHz": 0.187, "highest_NQR_line_MHz": 0.143}, "H7": {"Vzz_1e21_V_per_m2": 2.87, "asymmetry": 0.07, "isotope": "2H", "quadrupole_coupling_size_MHz": 0.198, "highest_NQR_line_MHz": 0.152}, "H8": {"Vzz_1e21_V_per_m2": 2.67, "asymmetry": 0.06, "isotope": "2H", "quadrupole_coupling_size_MHz": 0.184, "highest_NQR_line_MHz": 0.141}, "H9": {"Vzz_1e21_V_per_m2": 2.52, "asymmetry": 0.05, "isotope": "2H", "quadrupole_coupling_size_MHz": 0.174, "highest_NQR_line_MHz": 0.133}, "H10": {"Vzz_1e21_V_per_m2": 2.77, "asymmetry": 0.02, "isotope": "2H", "quadrupole_coupling_size_MHz": 0.191, "highest_NQR_line_MHz": 0.144}, "H11": {"Vzz_1e21_V_per_m2": 2.61, "asymmetry": 0.04, "isotope": "2H", "quadrupole_coupling_size_MHz": 0.18, "highest_NQR_line_MHz": 0.137}, "H12": {"Vzz_1e21_V_per_m2": 2.73, "asymmetry": 0.06, "isotope": "2H", "quadrupole_coupling_size_MHz": 0.189, "highest_NQR_line_MHz": 0.144}, "H13": {"Vzz_1e21_V_per_m2": 2.72, "asymmetry": 0.02, "isotope": "2H", "quadrupole_coupling_size_MHz": 0.188, "highest_NQR_line_MHz": 0.142}, "H14": {"Vzz_1e21_V_per_m2": 2.71, "asymmetry": 0.06, "isotope": "2H", "quadrupole_coupling_size_MHz": 0.187, "highest_NQR_line_MHz": 0.143}, "O1": {"Vzz_1e21_V_per_m2": 15.8, "asymmetry": 0.75, "isotope": "17O", "quadrupole_coupling_size_MHz": 9.79, "highest_NQR_line_MHz": 2.7}, "O2": {"Vzz_1e21_V_per_m2": 18.7, "asymmetry": 0.96, "isotope": "17O", "quadrupole_coupling_size_MHz": 11.6, "highest_NQR_line_MHz": 3.08}, "O3": {"Vzz_1e21_V_per_m2": -12.4, "asymmetry": 0.59, "isotope": "17O", "quadrupole_coupling_size_MHz": 7.68, "highest_NQR_line_MHz": 2.17}, "N": {"Vzz_1e21_V_per_m2": -10.1, "asymmetry": 0.06, "isotope": "14N", "quadrupole_coupling_size_MHz": 4.99, "highest_NQR_line_MHz": 3.82}, "Br": {"Vzz_1e21_V_per_m2": 70.7, "asymmetry": 0.01, "Vzz_axis": "towards a neighbouring C", "isotope": "79Br", "quadrupole_coupling_size_MHz": 528, "highest_NQR_line_MHz": 264}}}, "ground_state": {"method": "r²SCAN+rVV10", "program": "dft", "energy_above_hull_meV_per_atom": 235, "magnetic_order": "none"}, "notes_on_the_results": {"notes": ["Among the atoms of Br, Vzz lies along 2 different directions.", "By Löwdin's projections, Br's p orbital along the axis of Vzz holds 1.24 electrons, and the two across it 1.96 each on average. These counts move charge from anions to cations, so they compare only between sites with like neighbours, and to about 0.03 electron. In our tests such counts followed large changes of a gradient, but not always those of about 10%.", "Where the asymmetry is near 1, Vzz's sign and axis say little.", "The remaining notes are on the crystal's structure and ground state.", "Its volume ends 5% smaller than in the measured structure from which it began. The calculation leaves out thermal and zero-point expansion."]}, "run_times": {"this_property": ["r²SCAN+rVV10 single point with electric field gradients (64 atoms, 80 k-points): 50 s on 16 vCPUs (Intel Xeon).", "r²SCAN+rVV10 single point (64 atoms, 80 k-points): 34 s on 16 vCPUs (AMD EPYC).", "Together these used 22 vCPU-minutes."]}}